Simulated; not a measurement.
{"formula": "GeSi", "space_group": "F-43m", "property": "band gap", "method": {"name": "HSE06, without phonons or spin–orbit coupling, but for the values that name the coupling", "program": "dft", "known_error": "In our tests on 150 semiconductors to which it gave 1 to 4 eV, HSE06 missed the measured gap by 0.3 eV on average, and was up to about 1 eV too narrow in ionic ones."}, "notes": ["HSE06's band edges were sought on its k-mesh, at points where the ground state's bands lie at or near their edges, and where its own levels pointed to a narrower gap. So a place that symmetry doesn't fix is usually taken from those bands, and is only rough.", "In our tests on 16 gaps under 4 eV, HSE06 with the coupling was 0.2 eV narrower than measured on average, and it can be 1 eV narrower in an ionic crystal.", "Coordinates of k are in the reciprocal axes of the conventional cell."], "values": {"band_gap_eV": 1.1, "gap_type": "indirect", "valence_top_at": "Γ", "conduction_bottom_at": "near k = (0.86, 0, 0)", "least_direct_gap_eV": 2.54, "least_direct_gap_at": "Γ", "band_gap_with_spin_orbit_eV": 1.04}, "measured": ["Measured on Si0.5Ge0.5 (alloy, amorphous): optical gap 1.43 eV (film, hydrogenated a-Si,Ge:H, about 50 at.% Ge, magnetron sputtered, Tauc plot).", "Measured on Si0.5Ge0.5 (alloy, amorphous): optical gap 1.45 eV (film, hydrogenated a-Si,Ge:H, about 50 at.% Ge, glow discharge, Tauc plot)."], "structure": {"cell": {"a": 5.545}, "sites": [["Ge", "4a", 0, 0, 0], ["Si", "4c", 0.25, 0.25, 0.25]], "relaxed_in": "r²SCAN", "starting_structure": "a calculated one from the Materials Project"}, "ground_state": {"method": "r²SCAN", "program": "dft", "energy_above_hull_meV_per_atom": 13, "band_gap_eV": 0.78, "magnetic_order": "none"}, "notes_on_the_results": {"notes": ["The gap with spin–orbit coupling is HSE06's, less the 0.06 eV that the coupling takes from the gap in r²SCAN on this structure."]}, "run_times": {"this_property": ["HSE06 single point with band energies (2 atoms, 7×7×7 k-mesh, bands at 2 k-points): 8 s on 16 vCPUs (Intel Xeon).", "r²SCAN+SOC single point with band energies (2 atoms, 7×7×7 k-mesh, with a search for the band edges): 10 s on 4 vCPUs (Intel Xeon).", "Together these used 2.8 vCPU-minutes.", "Of these, the runs added for a study of the band edges with spin–orbit coupling used 40 vCPU-seconds."]}}